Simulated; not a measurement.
{"formula": "Ni2ZrSb", "space_group": "P6_3/mmc", "property": "surface energy and work function", "of": {"face": "(0 0 0 1)", "terminations": ["half a plane of Ni, with Sb at 0.80 Å beneath it as cut", "half a plane of Ni, with Zr at 1.28 Å beneath it as cut"]}, "method": {"name": "r²SCAN on a slab", "program": "dft", "known_error": "In our r²SCAN tests, work functions were 0.2 eV too low on average and up to 0.7 (37 faces of 16 crystals), and five elements' mean surface energies within 21% of measurement; compounds' are untested."}, "notes": ["The slab has no spin, so any moment that Ni would take up at the face is left out.", "The surface stress is rough: in our test on one face of a metal, it went from 0.8 to 1.9 N/m with the mesh and the thickness.", "The cut leaves half of one plane on each side, and a face that ends in a whole plane can have very different values.", "The cut breaks 19.7 Ni–Zr (2.74 to 2.87 Å), 19.7 Zr–Sb (3.19 Å), 13.1 Ni–Ni (2.55 to 2.90 Å) and 9.8 Ni–Sb (2.55 Å) bonds per nm², for the two new faces together.", "The slab's two sides differ, so its energy and stress are their means, and any pair of numbers is in the order of the terminations.", "The slab is bare and stoichiometric. A learned potential (PET-OMat) chose its cut and starting positions, from which r²SCAN relaxed it, with its middle held. A reconstruction may have been missed, and no other thickness was tried.", "The values leave out spin–orbit coupling."], "values": {"mean_surface_energy_J_per_m2": 1.93, "work_function_eV": [4.45, 4.03], "mean_tensile_surface_stress_averaged_over_directions_N_per_m": 1.3, "outer_atoms_move_out_from_slab_middle_A": [{"Ni": -0.37}, {"Ni": -0.22}]}, "structure": {"cell": {"a": 4.195, "c": 8.294}, "sites": [["Ni", "4f", "1/3", "2/3", 0.596], ["Zr", "2c", "1/3", "2/3", 0.25], ["Sb", "2a", 0, 0, 0]], "relaxed_in": "r²SCAN", "starting_structure": "a calculated one from the Open Quantum Materials Database", "slab": {"atoms": 32, "thickness_A": 16.6, "surface_cell": {"a": 4.2, "b": 7.27, "gamma": 90.0}}}, "ground_state": {"method": "r²SCAN", "program": "dft", "energy_above_hull_meV_per_atom": 30, "magnetic_order": "none"}, "notes_on_the_results": {"notes": ["Another cut of this face gives 1.9 J/m², as the mean of its two sides.", "Another cut of this face gives 2.06 J/m²."]}, "run_times": {"this_property": ["The learned potential PET-OMat, first guess at the structure, which DFT may not use (8 atoms): 10 s on 4 vCPUs (AMD EPYC).", "The learned potential PET-OMat, screening and relaxations of candidate slabs, 3 runs (at most 112 atoms): from 35 s (1 face) to 3.7 min (13 faces) on 16 vCPUs (AMD EPYC), summing to 5.0 min.", "r²SCAN relaxation in a fixed cell, 6 runs (cell with vacuum): from 14 s (16 atoms, 81 k-points, 5 steps) to 75 s (32 atoms, 36 k-points, 6 steps) on 16 vCPUs (AMD EPYC), summing to 4.8 min.", "r²SCAN single point, 7 runs: from 35 s (24 atoms, 91 k-points, cell with vacuum) to 73 s (32 atoms, 104 k-points, cell with vacuum) on 16 vCPUs (AMD EPYC), summing to 5.7 min.", "r²SCAN single point, 4 runs: from 14 s (8 atoms, 1,352 k-points) to 93 s (8 atoms, 1,560 k-points) on 4 vCPUs (AMD EPYC), summing to 3.3 min.", "Together these used 4.4 vCPU-hours.", "These runs were for 6 cuts of its faces together."]}}